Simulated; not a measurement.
{"formula": "MgPtCu2", "space_group": "I-4m2", "property": "Bader charges", "method": {"name": "r²SCAN, with Bader's analysis of the density", "program": "our DFT code", "known_error": "In our tests on over 100 crystals, our DFT code's and VASP's mean charges of an element differed by 0.01 e in the median, and by about 0.3 e at most, in perchlorates, where our DFT code's match a calculation with all the electrons."}, "notes": ["A Bader charge is not an oxidation state: in a salt it's usually smaller, and in an alloy it also counts how the atoms share the space.", "Our own script averages the atoms' charges, and gives any maximum of the density on a bond between two like atoms of a non-metal or metalloid to those atoms.", "Electrons between the atoms, as in an electride, count as an atom's unless the density has a maximum there.", "The values leave out spin–orbit coupling."], "structure": {"cell": {"a": 3.812, "c": 7.522}, "sites": [["Mg", "2a", 0, 0, 0], ["Pt", "2c", 0, 0.5, 0.25], ["Cu", "2b", 0, 0, 0.5], ["Cu", "2d", 0, 0.5, 0.75]], "relaxed_in": "r²SCAN", "starting_structure": "a calculated one from the Alexandria database"}, "values": {"mean_charges_e": {"Mg": 1.61, "Pt": -1.38, "Cu": -0.12}, "mean_basin_volumes_Å3": {"Mg": 5.0, "Pt": 22.7, "Cu": 13.5}}, "ground_state": {"method": "r²SCAN", "program": "our DFT code", "energy_above_hull_meV_per_atom": 89, "magnetic_order": "none"}, "run_times": {"this_property": ["Our DFT code, r²SCAN single point with Bader charges (4 atoms, 3,888 k-points): 55 s on 4 vCPUs (Intel Xeon)."]}}